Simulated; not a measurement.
{"formula": "Na2CdPd2O6", "space_group": "C2/m", "property": "refractive index and optical absorption", "method": {"name": "r²SCAN by independent particles, moved to HSE06's gap, without excitons, local fields, phonons or spin–orbit coupling", "program": "dft", "known_error": "In our tests on 54 crystals with direct gaps over 1.2 eV, it missed the refractive index measured below the gap by 3% on average, while Abbe numbers were about a quarter too high, and absorption near the edge was often only half the measured."}, "notes": ["If this gap lies between the filled and the empty d levels of Pd, excitations within that shell can absorb light far below it.", "The onsets share the error of HSE06's gap. We have no test on such crystals, and in our tests on nine compounds of Pd, Pt or Ir without moments, none an oxide, fluoride or chloride, HSE06 missed the measured gap by 0.3 eV on average, either way.", "Coordinates of k are in the reciprocal axes of the conventional cell.", "The remaining notes are on the crystal's structure and ground state.", "The gap of an oxide of Zn, Cd, In or tetravalent Sn in r²SCAN is often half the real one."], "structure": {"cell": {"a": 5.339, "b": 9.506, "c": 5.7, "beta": 108.15}, "sites": [["Na", "4g", 0, 0.1618, 0], ["Cd", "2c", 0, 0, 0.5], ["Pd", "4h", 0, 0.3351, 0.5], ["O", "4i", 0.2945, 0, 0.2966], ["O", "8j", 0.2433, 0.1859, 0.7001]], "relaxed_in": "r²SCAN", "starting_structure": "a calculated one from the Alexandria database"}, "values": {"refractive_index_at_long_wavelengths": 2.4, "electronic_permittivity": 5.75, "refractive_index_at_589_nm": 2.61, "refractive_index_at_589_nm_by_polarisation": {"perpendicular to the ab plane": 2.3, "along b": 2.73, "along a": 2.76}, "birefringence_at_long_wavelengths": 0.35, "birefringence_at_589_nm": 0.466, "abbe_number": null, "onset_of_direct_absorption_at_1_per_μm_eV": 2.74, "onset_above_band_gap_eV": 0.1, "onset_of_direct_absorption_at_10_per_μm_eV": 2.87, "direct_absorption_at_589_nm_per_μm": 0, "efficiency_of_an_ideal_solar_cell_0.5_μm_thick_by_direct_absorption_percent": 7.6}, "ground_state": {"method": "r²SCAN", "program": "dft", "energy_above_hull_meV_per_atom": 31, "magnetic_order": "none"}, "notes_on_the_results": {"notes": ["Every transition is moved up by 1.20 eV, which makes the least direct gap 2.74 eV, as in HSE06. The band gap in HSE06 is 2.64 eV, and without phonons nothing is absorbed between the two.", "The transition across r²SCAN's least direct gap, at a point near k = (0.75, 0, −0.42), is weak: its Kane energy 2|p|²/m is 0.19 eV, as a mean over polarisations. The first transition at that point whose mean Kane energy is 1 eV or more lies 2.37 eV higher.", "Some polarisation reaches 1 per μm at 2.74 eV, and at 2.88 eV all of them do, a spread of 0.14 eV. The first polarisation lies nearly perpendicular to the bc plane and the last along b, 90° apart.", "Up to 10 eV, the mean ε₂, smoothed by 0.1 eV, has peaks of 14 at 5.4 eV, 3.5 at 7.1 eV and 1.5 at 9.7 eV.", "The mean index rises by 0.2397 from 656 to 486 nm, for an Abbe number of 6.7, which doesn't count, since the crystal absorbs at or near those wavelengths.", "Sunlight (AM1.5G) offers 4.6 mA/cm² above the band gap of 2.64 eV, of which a film 500 nm thick on a mirror, with no reflection at its front, absorbs 3.5 by direct transitions. With only the radiative loss of a perfect absorber with that gap, a film's efficiency would be 7.6%."]}, "run_times": {"this_property": ["HSE06 single point with band energies (11 atoms, 5×5×5 k-mesh, bands at 9 k-points): 27 s on 16 vCPUs (Intel Xeon).", "r²SCAN single point with independent-particle optics (11 atoms, 120 k-points, 60-point k-mesh for the optics, 97 bands, k·p interpolation between the k-points): 64 s on 4 vCPUs (Intel Xeon).", "r²SCAN single point with independent-particle optics (11 atoms, 120 k-points, 1 k-point for the optics, 26 empty bands): 26 s on 4 vCPUs (Intel Xeon).", "Together these used 13 vCPU-minutes."]}}